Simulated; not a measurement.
{"material": "β-Al₀.₇₅In₀.₂₅GaO₃/β-AlGaO₃ on β-Al₀.₇₅In₀.₂₅GaO₃(−201)", "family": "junctions of β-Ga₂O₃'s alloys", "design": {"substrate": "beta-Al0.75In0.25GaO3", "face": "-201", "first": "beta-Al0.75In0.25GaO3", "second": "beta-AlGaO3"}, "junction": "β-Al₀.₇₅In₀.₂₅GaO₃/β-AlGaO₃ on β-Al₀.₇₅In₀.₂₅GaO₃(−201)", "structure": "β-gallia", "substrate": "β-Al₀.₇₅In₀.₂₅GaO₃", "face": "(−201)", "method": {"program": "dft", "version": "0.2.0 for most permittivities and relaxations of superlattices", "settings": "PAW at 520 eV. Each layer is relaxed in r²SCAN as a strained bulk crystal. Its band edges are those of a dielectric-dependent hybrid, which is PBE0 with its share of exact exchange set once to the inverse of the layer's electronic permittivity in r²SCAN. r²SCAN adds the shifts from a finer k-mesh and from spin–orbit coupling. The potentials at the atoms of an r²SCAN superlattice line up the two layers, whose middles are held while the interfaces relax, and the barriers are the mean of its two interfaces'."}, "check_against_measurements": {"summary": "The barrier for electrons was compared with 10 measured junctions of β-(Al,Ga)₂O₃ on β-Ga₂O₃ (Bhuiyan et al., 2020, 2021 and 2023; Wakabayashi et al., 2018), each a valence offset from photoemission plus measured gaps, with up to 52% Al, which was rounded to eighths. Its mean error was 0.07 eV in a value and 0.12 eV in a change between two junctions, but nine of the ten come from one laboratory and are uncertain by 0.15 to 0.2 eV, and four are on (100), which isn't offered here since its calculated value depends by up to 0.2 eV on where the alloy's cell is cut. The barrier for holes, on which the type of alignment rests, failed its check, and the face's effect, alloys with In or more Al, other substrates and the gaps are unchecked.", "properties": {"barrier for electrons": {"bar": "met", "least_change_taken_as_resolved": "0.2 eV"}}, "failed": {"barrier for holes": "an error in a change of 0.133 eV, against a bar of 0.06 and 0.125 for predicting no change"}}, "warnings": "An alloy is one small ordered cell, the interfaces are undoped, and the atoms don't vibrate. Whether a layer could be grown, or would relax its strain, separate or take another structure, is untested.", "definitions": "The barrier for electrons is the second layer's conduction edge less the first's, and that for holes is the first's valence edge less the second's. Of the four methods, the last is the result, and the only one that the check against measurements speaks of. The substrate only sets the lattice in the plane. Strain is positive under tension, against a lattice that in an alloy is interpolated linearly between calculated ones.", "barriers_from_the_first_layer_into_the_second_eV": {"r²SCAN": {"electrons": 0.242, "holes": 0.144}, "HSE06": {"electrons": 0.243, "holes": 0.158}, "dielectric-dependent hybrid": {"electrons": 0.286, "holes": 0.229}, "that hybrid with spin–orbit coupling": {"electrons": 0.286, "holes": 0.229}}, "calculated_alignment": "straddling (type I)", "layers": [{"material": "β-Al₀.₇₅In₀.₂₅GaO₃", "is_an_ordered_model_of_an_alloy": true, "strains_along_the_cell_vectors_in_the_plane_percent": [0.0, 0.0], "principal_strains_in_the_plane_percent": [0.0, 0.0], "strain_along_the_growth_percent": -0.06, "mean_bonds_A": {"In–O": 2.133, "Al–O": 1.951, "Ga–O in tetrahedra": 1.847}, "electronic_permittivity_r2scan": 3.5, "share_of_exact_exchange": 0.286, "orbitals_of_the_edges_r2scan": {"valence": {"O 2p": 0.982, "Ga 3d": 0.009}, "conduction": {"O 2s": 0.293, "O 2p": 0.071, "In 5s": 0.153, "Al 3s": 0.124, "Ga 4s": 0.343, "Ga 4p": 0.009}}, "gap_eV": {"r²SCAN": 3.311, "HSE06": 4.417, "dielectric-dependent hybrid": 5.515, "that hybrid with spin–orbit coupling": 5.516}, "structure_before_relaxing_A": {"symbols": ["O", "O", "O", "O", "O", "O", "O", "O", "O", "O", "O", "O", "In", "Al", "Al", "Al", "Ga", "Ga", "Ga", "Ga"], "cell": [[14.788229, 0.0, 0.0], [0.0, 3.037, 0.0], [3.419684, 0.0, 4.672244]], "positions": [[3.300435, 0.0, 1.013877], [10.694549, 1.5185, 1.013877], [13.100501, 0.0, 1.027894], [5.706387, 1.5185, 1.027894], [8.241178, 0.0, 1.238145], [15.635292, 1.5185, 1.238145], [9.966735, 0.0, 3.434099], [2.572621, 1.5185, 3.434099], [5.107411, 0.0, 3.64435], [12.501526, 1.5185, 3.64435], [14.907478, 0.0, 3.658367], [7.513363, 1.5185, 3.658367], [5.048516, 0.0, 0.028033], [12.44263, 1.5185, 0.028033], [13.159397, 0.0, 4.64421], [5.765283, 1.5185, 4.64421], [14.773866, 0.0, 1.798814], [7.379752, 1.5185, 1.798814], [3.434046, 0.0, 2.87343], [10.828161, 1.5185, 2.87343]]}, "structure_after_relaxing_A": {"symbols": ["O", "O", "O", "O", "O", "O", "O", "O", "O", "O", "O", "O", "In", "Al", "Al", "Al", "Ga", "Ga", "Ga", "Ga"], "cell": [[14.788229, 0.0, 0.0], [0.0, 3.037, 0.0], [3.470592, 0.0, 4.669305]], "positions": [[3.120113, -0.0, 1.0364], [10.77927, 1.5185, 0.949339], [13.062715, -0.0, 0.984186], [5.805544, 1.5185, 1.174814], [8.40767, 0.0, 1.210536], [15.584325, 1.5185, 1.221239], [10.200844, 0.0, 3.359418], [2.509396, 1.5185, 3.480255], [5.006859, -0.0, 3.743694], [12.660986, 1.5185, 3.703112], [14.948904, 0.0, 3.670967], [7.370764, 1.5185, 3.616046], [5.046527, -0.0, -0.012479], [12.424362, 1.5185, -0.011737], [13.307947, 0.0, 4.655181], [5.671722, 1.5185, 4.663517], [14.726013, -0.0, 1.797608], [7.513201, 1.5185, 1.759095], [3.371209, -0.0, 2.895723], [11.069838, 1.5185, 2.796134]]}}, {"material": "β-AlGaO₃", "is_an_ordered_model_of_an_alloy": true, "strains_along_the_cell_vectors_in_the_plane_percent": [2.26, 2.12], "principal_strains_in_the_plane_percent": [2.12, 2.26], "strain_along_the_growth_percent": -1.55, "mean_bonds_A": {"Al–O": 1.956, "Ga–O in tetrahedra": 1.855}, "electronic_permittivity_r2scan": 3.38, "share_of_exact_exchange": 0.296, "orbitals_of_the_edges_r2scan": {"valence": {"O 2p": 0.983, "Ga 3d": 0.009}, "conduction": {"O 2s": 0.306, "O 2p": 0.055, "Al 3s": 0.214, "Ga 4s": 0.421}}, "gap_eV": {"r²SCAN": 3.698, "HSE06": 4.817, "dielectric-dependent hybrid": 6.03, "that hybrid with spin–orbit coupling": 6.03}, "structure_before_relaxing_A": {"symbols": ["O", "O", "O", "O", "O", "O", "O", "O", "O", "O", "O", "O", "Al", "Al", "Al", "Al", "Ga", "Ga", "Ga", "Ga"], "cell": [[14.788229, 0.0, 0.0], [0.0, 3.037, 0.0], [3.327509, 0.0, 4.554209]], "positions": [[3.280433, 0.0, 0.988263], [10.674547, 1.5185, 0.988263], [13.080223, 0.0, 1.001926], [5.686109, 1.5185, 1.001926], [8.216751, 0.0, 1.206865], [15.610866, 1.5185, 1.206865], [9.898987, 0.0, 3.347343], [2.504872, 1.5185, 3.347343], [5.035515, 0.0, 3.552283], [12.429629, 1.5185, 3.552283], [14.835305, 0.0, 3.565945], [7.441191, 1.5185, 3.565945], [5.047963, 0.0, 0.027325], [12.442077, 1.5185, 0.027325], [13.067775, 0.0, 4.526883], [5.673661, 1.5185, 4.526883], [14.738379, 0.0, 1.75337], [7.344265, 1.5185, 1.75337], [3.377359, 0.0, 2.800838], [10.771473, 1.5185, 2.800838]]}, "structure_after_relaxing_A": {"symbols": ["O", "O", "O", "O", "O", "O", "O", "O", "O", "O", "O", "O", "Al", "Al", "Al", "Al", "Ga", "Ga", "Ga", "Ga"], "cell": [[14.788229, 0.0, 0.0], [0.0, 3.037, 0.0], [3.45315, 0.0, 4.542082]], "positions": [[3.336738, -0.0, 0.968072], [10.730853, 1.5185, 0.968072], [13.10384, -0.0, 0.945669], [5.709726, 1.5185, 0.945669], [8.29821, 0.0, 1.159739], [15.692324, 1.5185, 1.159739], [9.943168, -0.0, 3.382344], [2.549054, 1.5185, 3.382344], [5.137538, -0.0, 3.596413], [12.531652, 1.5185, 3.596413], [14.90464, 0.0, 3.57401], [7.510526, 1.5185, 3.57401], [5.025133, -0.0, 0.016212], [12.419248, 1.5185, 0.016212], [13.216245, -0.0, 4.525871], [5.822131, 1.5185, 4.525871], [14.786158, -0.0, 1.70258], [7.392043, 1.5185, 1.70258], [3.455221, 0.0, 2.839502], [10.849335, 1.5185, 2.839502]]}}], "superlattice": {"thicknesses_A": {"β-Al₀.₇₅In₀.₂₅GaO₃": 14.0, "β-AlGaO₃": 13.6}, "atoms_held": [1, 4, 7, 10, 13, 16, 19, 22, 25, 28, 31, 34, 37, 40, 43, 46, 49, 52, 55, 58, 61, 64, 67, 70, 73, 76, 79, 82, 85, 88, 91, 94, 97, 100, 103, 106, 109, 112, 115, 118], "structure_before_relaxing_A": {"symbols": ["O", "O", "O", "O", "O", "O", "O", "O", "O", "O", "O", "O", "O", "O", "O", "O", "O", "O", "O", "O", "O", "O", "O", "O", "O", "O", "O", "O", "O", "O", "O", "O", "O", "O", "O", "O", "In", "In", "In", "Al", "Al", "Al", "Al", "Al", "Al", "Al", "Al", "Al", "Ga", "Ga", "Ga", "Ga", "Ga", "Ga", "Ga", "Ga", "Ga", "Ga", "Ga", "Ga", "O", "O", "O", "O", "O", "O", "O", "O", "O", "O", "O", "O", "O", "O", "O", "O", "O", "O", "O", "O", "O", "O", "O", "O", "O", "O", "O", "O", "O", "O", "O", "O", "O", "O", "O", "O", "Al", "Al", "Al", "Al", "Al", "Al", "Al", "Al", "Al", "Al", "Al", "Al", "Ga", "Ga", "Ga", "Ga", "Ga", "Ga", "Ga", "Ga", "Ga", "Ga", "Ga", "Ga"], "cell": [[14.788229, 0.0, 0.0], [0.0, 3.037, 0.0], [5.982997, 0.0, 27.634161]], "positions": [[3.120113, 0.0, 1.0364], [6.590705, 0.0, 5.705705], [10.061297, 0.0, 10.37501], [10.77927, 1.5185, 0.949339], [14.249862, 1.5185, 5.618644], [2.932225, 1.5185, 10.287949], [13.062715, 0.0, 0.984186], [1.745078, 0.0, 5.653491], [5.21567, 0.0, 10.322796], [5.805544, 1.5185, 1.174814], [9.276136, 1.5185, 5.844119], [12.746728, 1.5185, 10.513424], [8.40767, 0.0, 1.210536], [11.878262, 0.0, 5.879841], [15.348854, 0.0, 10.549146], [0.796096, 1.5185, 1.221239], [4.266688, 1.5185, 5.890544], [7.73728, 1.5185, 10.559849], [10.200844, 0.0, 3.359418], [13.671436, 0.0, 8.028723], [17.142028, 0.0, 12.698028], [2.509396, 1.5185, 3.480255], [5.979988, 1.5185, 8.14956], [9.45058, 1.5185, 12.818865], [5.006859, 0.0, 3.743694], [8.477451, 0.0, 8.412999], [11.948043, 0.0, 13.082304], [12.660986, 1.5185, 3.703112], [16.131578, 1.5185, 8.372417], [4.813941, 1.5185, 13.041722], [14.948904, 0.0, 3.670967], [3.631267, 0.0, 8.340272], [7.101859, 0.0, 13.009577], [7.370764, 1.5185, 3.616046], [10.841356, 1.5185, 8.285351], [14.311948, 1.5185, 12.954656], [11.029524, 0.0, 27.621682], [8.517119, 0.0, 4.656826], [11.987711, 0.0, 9.326131], [18.407359, 1.5185, 27.622424], [1.106725, 1.5185, 4.657568], [4.577317, 1.5185, 9.326873], [13.307947, 0.0, 4.655181], [16.778539, 0.0, 9.324486], [5.460902, 0.0, 13.993791], [5.671722, 1.5185, 4.663517], [9.142314, 1.5185, 9.332822], [12.612906, 1.5185, 14.002127], [14.726013, 0.0, 1.797608], [3.408376, 0.0, 6.466913], [6.878968, 0.0, 11.136218], [7.513201, 1.5185, 1.759095], [10.983793, 1.5185, 6.4284], [14.454385, 1.5185, 11.097705], [3.371209, 0.0, 2.895723], [6.841801, 0.0, 7.565028], [10.312393, 0.0, 12.234333], [11.069838, 1.5185, 2.796134], [14.54043, 1.5185, 7.465439], [3.222793, 1.5185, 12.134744], [13.748514, 0.0, 14.975987], [17.201664, 0.0, 19.518069], [5.866585, 0.0, 24.060151], [6.3544, 1.5185, 14.975987], [9.80755, 1.5185, 19.518069], [13.2607, 1.5185, 24.060151], [8.727387, 0.0, 14.953584], [12.180537, 0.0, 19.495666], [15.633687, 0.0, 24.037748], [16.121502, 1.5185, 14.953584], [4.786423, 1.5185, 19.495666], [8.239573, 1.5185, 24.037748], [3.921757, 0.0, 15.167654], [7.374907, 0.0, 19.709736], [10.828057, 0.0, 24.251818], [11.315871, 1.5185, 15.167654], [14.769021, 1.5185, 19.709736], [18.222171, 1.5185, 24.251818], [5.566715, 0.0, 17.390259], [9.019865, 0.0, 21.932341], [12.473015, 0.0, 26.474423], [12.96083, 1.5185, 17.390259], [16.41398, 1.5185, 21.932341], [19.86713, 1.5185, 26.474423], [15.549314, 0.0, 17.604328], [19.002464, 0.0, 22.14641], [7.667385, 0.0, 26.688492], [8.155199, 1.5185, 17.604328], [11.608349, 1.5185, 22.14641], [15.061499, 1.5185, 26.688492], [10.528187, 0.0, 17.581925], [13.981337, 0.0, 22.124007], [17.434487, 0.0, 26.666089], [17.922302, 1.5185, 17.581925], [6.587223, 1.5185, 22.124007], [10.040373, 1.5185, 26.666089], [15.436909, 0.0, 14.024127], [4.10183, 0.0, 18.566209], [7.55498, 0.0, 23.108291], [8.042795, 1.5185, 14.024127], [11.495945, 1.5185, 18.566209], [14.949095, 1.5185, 23.108291], [8.839792, 0.0, 18.533786], [12.292942, 0.0, 23.075868], [15.746092, 0.0, 27.61795], [16.233907, 1.5185, 18.533786], [19.687057, 1.5185, 23.075868], [8.351978, 1.5185, 27.61795], [10.409705, 0.0, 15.710495], [13.862855, 0.0, 20.252577], [17.316005, 0.0, 24.794659], [17.803819, 1.5185, 15.710495], [6.46874, 1.5185, 20.252577], [9.92189, 1.5185, 24.794659], [13.866997, 0.0, 16.847417], [17.320147, 0.0, 21.389499], [5.985068, 0.0, 25.931581], [6.472882, 1.5185, 16.847417], [9.926032, 1.5185, 21.389499], [13.379182, 1.5185, 25.931581]]}, "structure_after_relaxing_A": {"symbols": ["O", "O", "O", "O", "O", "O", "O", "O", "O", "O", "O", "O", "O", "O", "O", "O", "O", "O", "O", "O", "O", "O", "O", "O", "O", "O", "O", "O", "O", "O", "O", "O", "O", "O", "O", "O", "In", "In", "In", "Al", "Al", "Al", "Al", "Al", "Al", "Al", "Al", "Al", "Ga", "Ga", "Ga", "Ga", "Ga", "Ga", "Ga", "Ga", "Ga", "Ga", "Ga", "Ga", "O", "O", "O", "O", "O", "O", "O", "O", "O", "O", "O", "O", "O", "O", "O", "O", "O", "O", "O", "O", "O", "O", "O", "O", "O", "O", "O", "O", "O", "O", "O", "O", "O", "O", "O", "O", "Al", "Al", "Al", "Al", "Al", "Al", "Al", "Al", "Al", "Al", "Al", "Al", "Ga", "Ga", "Ga", "Ga", "Ga", "Ga", "Ga", "Ga", "Ga", "Ga", "Ga", "Ga"], "cell": [[14.788229, 0.0, 0.0], [0.0, 3.037, 0.0], [5.982997, 0.0, 27.634161]], "positions": [[3.130301, 0.0, 1.076947], [6.590705, 0.0, 5.705705], [10.074617, 0.0, 10.37942], [10.804636, 1.5185, 0.97608], [14.249862, 1.5185, 5.618644], [2.917852, 1.5185, 10.33263], [13.087672, 0.0, 1.002081], [1.745078, 0.0, 5.653491], [5.229455, 0.0, 10.304439], [5.806376, 1.5185, 1.184382], [9.276136, 1.5185, 5.844119], [12.780974, 1.5185, 10.535517], [8.421605, 0.0, 1.240569], [11.878262, 0.0, 5.879841], [15.345974, -0.0, 10.525657], [0.805362, 1.5185, 1.241285], [4.266688, 1.5185, 5.890544], [7.747045, 1.5185, 10.567016], [10.209436, 0.0, 3.374786], [13.671436, 0.0, 8.028723], [16.905117, -0.0, 12.785232], [2.512223, 1.5185, 3.491511], [5.979988, 1.5185, 8.14956], [9.464216, 1.5185, 12.819305], [5.021065, 0.0, 3.753171], [8.477451, 0.0, 8.412999], [12.034062, 0.0, 13.031821], [12.676737, 1.5185, 3.706929], [16.131578, 1.5185, 8.372417], [4.687791, 1.5185, 13.018782], [14.957053, 0.0, 3.68315], [3.631267, 0.0, 8.340272], [7.041272, -0.0, 13.006618], [7.371492, 1.5185, 3.623521], [10.841356, 1.5185, 8.285351], [14.490163, 1.5185, 13.007787], [11.018086, -0.0, 27.638532], [8.517119, 0.0, 4.656826], [12.003881, 0.0, 9.347805], [18.434803, 1.5185, 27.654286], [1.106725, 1.5185, 4.657568], [4.581139, 1.5185, 9.354368], [13.312926, 0.0, 4.671438], [16.778539, 0.0, 9.324486], [5.368328, -0.0, 13.958756], [5.68105, 1.5185, 4.680028], [9.142314, 1.5185, 9.332822], [12.745223, 1.5185, 13.929939], [14.740215, 0.0, 1.824087], [3.408376, 0.0, 6.466913], [6.878317, -0.0, 11.126762], [7.513627, 1.5185, 1.770997], [10.983793, 1.5185, 6.4284], [14.494793, 1.5185, 11.137156], [3.384607, 0.0, 2.931699], [6.841801, 0.0, 7.565028], [10.344631, 0.0, 12.24138], [11.078942, 1.5185, 2.823839], [14.54043, 1.5185, 7.465439], [3.025164, 1.5185, 12.21568], [13.738304, -0.0, 14.932811], [17.201664, 0.0, 19.518069], [5.85244, -0.0, 24.055424], [6.332931, 1.5185, 14.954159], [9.80755, 1.5185, 19.518069], [13.276735, 1.5185, 24.018297], [8.703099, -0.0, 14.933324], [12.180537, 0.0, 19.495666], [15.620452, -0.0, 24.05306], [16.128356, 1.5185, 14.924894], [4.786423, 1.5185, 19.495666], [8.211135, 1.5185, 24.018384], [3.916128, -0.0, 15.145565], [7.374907, 0.0, 19.709736], [10.834516, 0.0, 24.281365], [11.302253, 1.5185, 15.153461], [14.769021, 1.5185, 19.709736], [18.212005, 1.5185, 24.244798], [5.562261, -0.0, 17.382235], [9.019865, 0.0, 21.932341], [12.722385, 0.0, 26.396481], [12.959261, 1.5185, 17.379207], [16.41398, 1.5185, 21.932341], [19.84525, 1.5185, 26.47092], [15.535124, -0.0, 17.592293], [19.002464, 0.0, 22.14641], [7.567006, -0.0, 26.748928], [8.143385, 1.5185, 17.600282], [11.608349, 1.5185, 22.14641], [15.19527, 1.5185, 26.717189], [10.520101, -0.0, 17.572095], [13.981337, 0.0, 22.124007], [17.493569, 0.0, 26.670627], [17.917092, 1.5185, 17.572543], [6.587223, 1.5185, 22.124007], [9.847188, 1.5185, 26.613189], [15.441824, 0.0, 13.992979], [4.10183, 0.0, 18.566209], [7.536362, -0.0, 23.088831], [8.016876, 1.5185, 13.993565], [11.495945, 1.5185, 18.566209], [14.947255, 1.5185, 23.077285], [8.836208, -0.0, 18.518686], [12.292942, 0.0, 23.075868], [15.844171, 0.0, 27.660099], [16.224, 1.5185, 18.515178], [19.687057, 1.5185, 23.075868], [8.211804, 1.5185, 27.688134], [10.392765, -0.0, 15.686822], [13.862855, 0.0, 20.252577], [17.314431, -0.0, 24.804733], [17.803841, 1.5185, 15.69393], [6.46874, 1.5185, 20.252577], [9.883985, 1.5185, 24.753079], [13.853271, -0.0, 16.8076], [17.320147, 0.0, 21.389499], [5.943689, -0.0, 25.924929], [6.464773, 1.5185, 16.824566], [9.926032, 1.5185, 21.389499], [13.587322, 1.5185, 25.853009]]}}, "run_times": ["r²SCAN relaxation of a strained layer in the DFT code, 2 runs (20 atoms): 71 to 110 s each on 16 vCPUs (AMD EPYC, Intel Xeon).", "r²SCAN bands and permittivity of a strained layer in the DFT code, 2 runs (20 atoms): 51 to 107 s each on 16 vCPUs (AMD EPYC, Intel Xeon).", "r²SCAN, HSE06, dielectric-dependent hybrid and spin–orbit levels of a strained layer in the DFT code, 2 runs (20 atoms): 31 to 71 s each on 16 vCPUs (AMD EPYC).", "r²SCAN relaxation of the superlattice (120 atoms): 56 s on 16 vCPUs (AMD EPYC)."]}